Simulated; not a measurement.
{"formula": "C5H7CdCl2N3O3", "space_group": "P-1", "property": "Bader charges", "method": {"name": "r²SCAN+rVV10, with Bader's analysis of the density", "program": "our DFT code", "known_error": "In our tests on over 100 crystals, our DFT code's and VASP's mean charges of an element differed by 0.01 e in the median, and by about 0.3 e at most, in perchlorates, where our DFT code's match a calculation with all the electrons."}, "notes": ["Sites are numbered by element in the order of the structure's list, and are given only where an element's atoms differ by 0.05 e or more.", "A Bader charge is not an oxidation state: in a salt it's usually smaller, and in an alloy it also counts how the atoms share the space.", "Our own script averages the atoms' charges, and gives any maximum of the density on a bond between two like atoms of a non-metal or metalloid to those atoms.", "The remaining notes are on the crystal's structure and ground state.", "The gap in r²SCAN+rVV10 is typically 20 to 30% too narrow, by our tests."], "values": {"mean_charges_e": {"Cd": 1.26, "C": 0.94, "O": -1.26, "N": -1.33, "H": 0.45, "Cl": -0.67}, "charges_of_unlike_sites_e": {"C1": 1.78, "C2": 0.5, "C3": 0.65, "C4": 0.59, "C5": 1.18, "N1": -1.37, "N2": -1.31, "N3": -1.3, "H1": 0.66, "H2": 0.17, "H3": 0.6, "H4": 0.53, "H5": 0.57, "H6": 0.14, "H7": 0.49}, "mean_basin_volumes_Å3": {"Cd": 15.8, "C": 7.6, "O": 16.9, "N": 14.0, "H": 3.3, "Cl": 32.8}}, "structure": {"cell": {"a": 6.891, "b": 7.599, "c": 9.967, "alpha": 98.16, "beta": 98.75, "gamma": 110.4}, "sites": [["Cd", "2i", 0.2297, 0.0104, 0.4208], ["C", "2i", 0.1618, 0.9299, 0.1012], ["C", "2i", 0.3099, 0.5438, 0.7732], ["C", "2i", 0.3476, 0.1202, 0.1425], ["C", "2i", 0.4148, 0.6323, 0.6798], ["C", "2i", 0.4497, 0.2105, 0.0417], ["O", "2i", 0.0722, 0.8623, 0.1935], ["O", "2i", 0.1109, 0.8505, 0.9744], ["O", "2i", 0.2155, 0.4689, 0.1038], ["N", "2i", 0.3782, 0.6247, 0.9087], ["N", "2i", 0.3883, 0.1424, 0.9061], ["N", "2i", 0.4181, 0.2007, 0.2755], ["H", "2i", 0.0834, 0.3503, 0.0753], ["H", "2i", 0.1719, 0.4107, 0.7445], ["H", "2i", 0.2181, 0.5409, 0.1927], ["H", "2i", 0.2562, 0.0201, 0.873], ["H", "2i", 0.2975, 0.5599, 0.9829], ["H", "2i", 0.3631, 0.5734, 0.5695], ["H", "2i", 0.4621, 0.209, 0.8359], ["Cl", "2i", -0.0054, 0.2132, 0.4419], ["Cl", "2i", 0.45, 0.7816, 0.3768]], "relaxed_in": "r²SCAN+rVV10", "starting_structure": "a measured one from the Crystallography Open Database"}, "ground_state": {"method": "r²SCAN+rVV10", "program": "our DFT code", "energy_above_hull_meV_per_atom": 142, "magnetic_order": "none"}, "run_times": {"this_property": ["Our DFT code, r²SCAN+rVV10 single point with Bader charges (42 atoms, 96 k-points): 49 s on 16 vCPUs (AMD EPYC)."]}}